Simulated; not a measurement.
{"conductor": "TiAl (L10)", "space_group": "P4/mmm (123)", "shape": "a free-standing (111) film", "atoms_in_the_bare_cut's_repeat": "Al13Ti13", "nominal_thickness_nm_at_r²SCAN's_lattice": 3.01, "series": ["The (111) films of TiAl (L10)", "Conductors' bare films of about 3 nm in thickness"], "about": "The ballistic conductance counts the channels that are open along the current, with the atoms at rest. It's the most that this perfect periodic structure could pass, with ideal contacts, and isn't a resistivity: a real line conducts far less once it's longer than a mean free path, and roughness can scatter its surface's states most.", "method": "Plane-wave PAW DFT in VASP, in r²SCAN, PBEsol and RPBE, at 450 eV, with the datasets Al and Ti_pv, about 15 Å of vacuum and no dipole correction. The structure is r²SCAN's, and in PBEsol and RPBE it's scaled evenly to that method's own bulk volume, without being relaxed again. The self-consistent run, which gives the work function, has a Gaussian smearing of 0.06 eV, and k-points that span 60 Å or more. In its fixed potential we took the bands and their slopes at 160 k-points in r²SCAN. Our own script then continued each level linearly across its cell of that mesh, found the chemical potential at 300 K, and averaged the number of open channels over the electrons' energies. The bulk's values are calculated likewise, along the same direction. The nominal thickness is that of a layer that holds the conductor's atoms at the bulk's mean volume for an atom. The excess energy is at 0 K, over as much of the bulk crystal as its atoms make. 1 fΩ m² is 10⁻¹⁵ Ω m², and one quantum is 77.5 µS.", "structure_found_by": "It's a flat cut through the crystal. It keeps r²SCAN's bulk lattice along its plane, in the shortest repeat. PBEsol relaxed all its atoms, both as cut and from a shaken start with no symmetry. The shaken one ended no lower, to within 8 meV, so r²SCAN then relaxed the other. Longer repeats and other packings weren't searched, so it needn't be the lowest form, and a real film might reconstruct or break up. r²SCAN's relaxation has 0.1 eV of smearing, and k-points that span 40 Å or more. With those it also tried a start with parallel moments and one with mixed signs. The cell is 0.294 eV lower with moments, so it was relaxed again with them, and the other methods start from those. Each method's final run also started from larger moments, whose state is taken, with no further relaxation, if it's over 3 meV lower. Another magnetic order may be lower still.", "tests": "Our sums gave free electrons' exact conductance within 1% in one, two and three dimensions, but they can miscount at a node or a small gap, usually upwards, unless the mesh there is very fine. Several metals' bulk conductances are within about 1% of those that a second code, our DFT code, gave by another method, and CoSi's and CuAl2's within 3%. A finer mesh moved most tested bulks' by at most about 1%. In seven films, of Cu, Ru, Mo, NiAl, MoP, CoSi and NbAs, a cutoff of 600 eV, 5 Å more vacuum, denser k-points or a finer mesh for the bands moved r²SCAN's conductance by at most 1.1%, its excess energy by 0.4% and its work function by 0.03 eV (0.7%). ", "lab_check": "The conductance hasn't been checked against measurements. The work functions missed our check, on 24 clean faces of ten elements, in films of 1.5 nm or more, against Derry, Kern and Worth's recommended values (as arXiv:1902.07811 quotes them). On average r²SCAN's were 0.28 eV (5.9%) off, PBEsol's 0.20 eV (4.2%) and RPBE's 0.41 eV (8.7%), mostly too low, where our mark was 5%. Their changes between faces were 38 to 43% off, against a mark of 35%, though about 89% had the right sign.", "doubts": ["Its planes and directions are indexed in the four-atom, face-centred cell.", "Some of these results are doubtful; see the notes after them."], "results": {"r²SCAN": {"ballistic_conductance_along": {"[1-10]": {"in_quanta_of_2e2_over_h_per_nm_of_width": 20.4, "per_area_of_the_cross_section_per_fOhm_m2": 0.526, "the_bulk's_per_fOhm_m2": 0.841, "over_the_bulk's": 0.626, "quanta_with_the_chemical_potential_shifted_by_eV": {"-0.2": 21.1, "-0.1": 21.7, "+0.1": 19.4, "+0.2": 19.2}, "percent_in_the_up_spin": 48, "conductivity_over_the_bulk's_if_all_states_had_one_lifetime": 0.476}, "[11-2]": {"in_quanta_of_2e2_over_h_per_nm_of_width": 18.2, "per_area_of_the_cross_section_per_fOhm_m2": 0.468, "the_bulk's_per_fOhm_m2": 0.796, "over_the_bulk's": 0.588, "quanta_with_the_chemical_potential_shifted_by_eV": {"-0.2": 17.7, "-0.1": 17.8, "+0.1": 18.6, "+0.2": 19.4}, "percent_in_the_up_spin": 54, "conductivity_over_the_bulk's_if_all_states_had_one_lifetime": 0.433}}, "density_of_states_at_the_chemical_potential_per_eV_and_atom_of_the_conductor": 0.692, "the_bulk's_density_of_states": 0.778, "work_function_eV": 4.35, "excess_energy_eV_per_atom": 0.113, "excess_energy_per_nominal_surface_J_m2": 1.69, "moments_in_the_atoms'_spheres_muB": {"least": -0.33, "most": 1.11, "sum": 2.34}}, "PBEsol": {"lengths_scaled_by": 0.9942, "ballistic_conductance_along": {"[1-10]": {"in_quanta_of_2e2_over_h_per_nm_of_width": 23.0, "per_area_of_the_cross_section_per_fOhm_m2": 0.597, "the_bulk's_per_fOhm_m2": 0.887, "over_the_bulk's": 0.672, "quanta_with_the_chemical_potential_shifted_by_eV": {"-0.2": 24.4, "-0.1": 23.4, "+0.1": 22.6, "+0.2": 21.2}, "percent_in_the_up_spin": 48, "conductivity_over_the_bulk's_if_all_states_had_one_lifetime": 0.485}, "[11-2]": {"in_quanta_of_2e2_over_h_per_nm_of_width": 19.3, "per_area_of_the_cross_section_per_fOhm_m2": 0.5, "the_bulk's_per_fOhm_m2": 0.84, "over_the_bulk's": 0.595, "quanta_with_the_chemical_potential_shifted_by_eV": {"-0.2": 21.0, "-0.1": 19.8, "+0.1": 19.8, "+0.2": 20.2}, "percent_in_the_up_spin": 52, "conductivity_over_the_bulk's_if_all_states_had_one_lifetime": 0.367}}, "density_of_states_at_the_chemical_potential_per_eV_and_atom_of_the_conductor": 0.944, "the_bulk's_density_of_states": 0.891, "work_function_eV": 4.39, "excess_energy_eV_per_atom": 0.125, "excess_energy_per_nominal_surface_J_m2": 1.89, "moments_in_the_atoms'_spheres_muB": {"least": -0.02, "most": 0.51, "sum": 1.12}}, "RPBE": {"lengths_scaled_by": 1.0112, "ballistic_conductance_along": {"[1-10]": {"in_quanta_of_2e2_over_h_per_nm_of_width": 21.3, "per_area_of_the_cross_section_per_fOhm_m2": 0.543, "the_bulk's_per_fOhm_m2": 0.842, "over_the_bulk's": 0.644, "quanta_with_the_chemical_potential_shifted_by_eV": {"-0.2": 23.2, "-0.1": 22.6, "+0.1": 20.5, "+0.2": 20.2}, "percent_in_the_up_spin": 50, "conductivity_over_the_bulk's_if_all_states_had_one_lifetime": 0.495}, "[11-2]": {"in_quanta_of_2e2_over_h_per_nm_of_width": 18.2, "per_area_of_the_cross_section_per_fOhm_m2": 0.464, "the_bulk's_per_fOhm_m2": 0.798, "over_the_bulk's": 0.582, "quanta_with_the_chemical_potential_shifted_by_eV": {"-0.2": 19.6, "-0.1": 18.3, "+0.1": 19.3, "+0.2": 20.2}, "percent_in_the_up_spin": 55, "conductivity_over_the_bulk's_if_all_states_had_one_lifetime": 0.387}}, "density_of_states_at_the_chemical_potential_per_eV_and_atom_of_the_conductor": 0.885, "the_bulk's_density_of_states": 0.905, "work_function_eV": 4.2, "excess_energy_eV_per_atom": 0.105, "excess_energy_per_nominal_surface_J_m2": 1.54, "moments_in_the_atoms'_spheres_muB": {"least": -0.09, "most": 0.91, "sum": 1.96}}}, "agreement_on_the_conductance_per_area": {"[1-10]": {"range_across_methods_as_percent_of_their_mean": 13, "it_is": "below the bulk's in every method"}, "[11-2]": {"range_across_methods_as_percent_of_their_mean": 7, "it_is": "below the bulk's in every method"}}, "inside_the_film": {"about": "In r²SCAN. The shares of the conductance along [1-10] weigh each state by its projections on the atoms' spheres, which favour d orbitals.", "layers": 13, "spacings_of_the_top_layers_in_the_bulk_and_here_A": [[2.312, 2.308], [2.312, 2.315], [2.312, 2.312]], "percent_of_the_conductance_by_layer_from_the_top": [["AlTi", 5.5], ["AlTi", 7.7], ["AlTi", 7.8], ["AlTi", 8.0], ["AlTi", 8.3], ["AlTi", 8.4], ["AlTi", 8.7], ["AlTi", 8.4], ["AlTi", 8.3], ["AlTi", 8.0], ["AlTi", 7.8], ["AlTi", 7.7], ["AlTi", 5.5]]}, "structure_in_r²SCAN": {"repeat_A": [[2.8119, 0.0, 0.0], [0.0, 4.9412, 0.0]], "currents'_directions": {"[1-10]": [1.0, 0.0, 0.0], "[11-2]": [0.0, 1.0, 0.0]}, "atoms_A": [["Al", 2.812, 2.251, 7.399], ["Ti", 1.406, -0.242, 7.556], ["Al", 2.812, 3.744, 9.779], ["Ti", 1.406, 1.267, 9.792], ["Al", 2.812, 0.418, 12.106], ["Ti", 1.406, 2.892, 12.096], ["Al", 2.812, 2.015, 14.41], ["Ti", 1.406, -0.464, 14.416], ["Al", 2.812, 3.619, 16.727], ["Ti", 1.406, 1.149, 16.724], ["Al", 2.812, 0.28, 19.037], ["Ti", 1.406, 2.75, 19.038], ["Al", 2.812, 1.882, 21.35], ["Ti", 1.406, -0.589, 21.35], ["Al", 2.812, 3.484, 23.663], ["Ti", 1.406, 1.014, 23.662], ["Al", 2.812, 0.144, 25.973], ["Ti", 1.406, 2.614, 25.976], ["Al", 2.812, 1.748, 28.29], ["Ti", 1.406, -0.714, 28.284], ["Al", 2.812, 3.346, 30.594], ["Ti", 1.406, 0.872, 30.604], ["Al", 2.812, 0.019, 32.921], ["Ti", 1.406, 2.497, 32.908], ["Al", 2.812, 1.512, 35.301], ["Ti", 1.406, -0.935, 35.144]], "their_moments_muB": [-0.01, 1.12, -0.01, 0.31, 0.0, -0.33, 0.0, -0.03, 0.0, 0.22, 0.0, 0.03, 0.0, -0.26, 0.0, 0.03, 0.0, 0.22, 0.0, -0.03, 0.0, -0.33, -0.01, 0.31, -0.01, 1.12]}, "notes_on_the_results": {"doubts": ["It has moments in r²SCAN, unlike the bulk in these runs. r²SCAN tends to overestimate a metal's moments, so they may be too large or spurious.", "The methods differ by over half on the largest moment, which is part of their spread."]}, "run_times": ["r²SCAN relaxation of a bulk crystal, in VASP (2 atoms): 24 s on 16 vCPUs (AMD EPYC).", "r²SCAN bands of a bulk crystal, in VASP (2 atoms): 629 s on 16 vCPUs (Intel Xeon).", "PBEsol relaxation of a bulk crystal, in VASP, 2 runs (2 atoms): 21 to 22 s each on 16 vCPUs (AMD EPYC).", "PBEsol bands of a bulk crystal, in VASP (2 atoms): 284 s on 16 vCPUs (AMD EPYC).", "RPBE relaxation of a bulk crystal, in VASP, 2 runs (2 atoms): 9 to 23 s each on 16 vCPUs (AMD EPYC).", "RPBE bands of a bulk crystal, in VASP (2 atoms): 62 s on 16 vCPUs (AMD EPYC).", "PBEsol relaxation of a film, in VASP, 2 runs (26 atoms): 767 to 1,582 s each on 32 vCPUs (AMD EPYC, Intel Xeon).", "r²SCAN relaxation of a film, in VASP, 2 runs (26 atoms): 2,397 to 4,235 s each on 32 vCPUs (AMD EPYC, Intel Xeon).", "r²SCAN single point of a film, in VASP, 3 runs (26 atoms): 3,017 to 4,682 s each on 32 vCPUs (AMD EPYC).", "r²SCAN bands of a film, in VASP (26 atoms): 11,345 s on 32 vCPUs (AMD EPYC).", "r²SCAN single point of a bulk crystal, in VASP (2 atoms): 210 s on 16 vCPUs (AMD EPYC).", "PBEsol bands of a film, in VASP (26 atoms): 2,504 s on 32 vCPUs (AMD EPYC).", "PBEsol single point of a film, in VASP (26 atoms): 2,085 s on 32 vCPUs (AMD EPYC).", "PBEsol single point of a bulk crystal, in VASP (2 atoms): 55 s on 16 vCPUs (AMD EPYC).", "RPBE bands of a film, in VASP (26 atoms): 4,006 s on 32 vCPUs (AMD EPYC).", "RPBE single point of a film, in VASP (26 atoms): 2,018 s on 32 vCPUs (AMD EPYC).", "RPBE single point of a bulk crystal, in VASP (2 atoms): 95 s on 16 vCPUs (Intel Xeon)."]}